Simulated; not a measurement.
{"formula": "Ti2TaMn2", "space_group": "Cmcm", "property": "orbital make-up of the electronic states", "method": {"name": "r²SCAN, with Löwdin's projections of the states", "program": "our DFT code", "known_error": "In our tests on 61 crystals, our DFT code and VASP agreed within 0.05 eV on a centre and 1 point on a share nine times in ten, but another choice of orbitals often changes a share by 10 to 60% of itself, and typically moves a centre by 0.1 eV, or by 0.3 for an early metal's d and 0.7 for a metal's p."}, "notes": ["Our DFT code projects the states on free atoms' orbitals, made orthogonal by Löwdin's method, and our own script averages over energy, so counts and shares are approximate.", "A shell's centre is the mean energy of the middle 80% of its filled states, over all its element's atoms, and its marks are the means around their 10% and 90% points. Its count includes its share of the bonds, so a formally empty shell has one too.", "Energies are from the Fermi level, and states are counted down to −12 eV, or −17 for Ti 3d and Ta 5d. A shell may have gaps between its marks, so its centre is a mean and needn't be a level. Weight in a distant band can pull a mark far out, and the centre too.", "Densities of states are of both spins, and are converged to about 5%, except beside narrow peaks and in dips. Those at the Fermi level are averaged over about 0.1 eV, so beside a steep edge they take in its tail.", "The rest of the states lies in shells that aren't named, such as most elements' outer s, or in no orbital, as between the atoms. Most metals' empty p shells aren't projected on, so their neighbours' counts and shares take in part of that weight.", "These states are calculated without spin–orbit coupling, which would split Ta 5d.", "The remaining notes are on the crystal's structure and ground state.", "r²SCAN can give a metal moments that are too large, or that the real one lacks, and can choose the wrong order."], "caution": "The crystal's structure or ground state is in some doubt; see the notes after the results.", "structure": {"cell": {"a": 3.029, "b": 21.444, "c": 4.38}, "sites": [["Ti", "4c", 0, 0.0471, 0.25], ["Ti", "4c", 0, 0.2366, 0.25], ["Ta", "4c", 0, 0.8572, 0.25], ["Mn", "4c", 0, 0.4521, 0.25], ["Mn", "4c", 0, 0.6459, 0.25]], "relaxed_in": "r²SCAN", "starting_structure": "a calculated one from the Alexandria database"}, "values": {"filled_shells": {"Ti 3d": {"electrons_per_atom": 2.9, "centre_eV": -1.63, "lower_mark_eV": -3.3, "upper_mark_eV": -0.4}, "Ta 5d": {"electrons_per_atom": 4.1, "centre_eV": -2.32, "lower_mark_eV": -3.7, "upper_mark_eV": -0.8}, "Mn 3d": {"electrons_per_atom": 6.0, "centre_eV": -1.47, "lower_mark_eV": -3.0, "upper_mark_eV": -0.5}}, "states_at_the_fermi_level_per_eV_per_atom": 0.54, "mean_states_per_eV_per_atom_in_ranges_from_the_fermi_level": {"−1.5 to 0 eV": 1.59, "−0.3 to 0 eV": 0.77, "0 to 0.3 eV": 0.55, "0 to 1.5 eV": 0.63}, "shares_at_the_fermi_level_percent": {"Mn 3d": 37, "Ti 3d": 33, "Ta 5d": 11, "the rest": 18}, "states_at_the_fermi_level_per_eV_per_atom_of_its_element": {"Ti 3d": 0.45, "Ta 5d": 0.3, "Mn 3d": 0.5}}, "ground_state": {"method": "r²SCAN", "program": "our DFT code", "energy_above_hull_meV_per_atom": 22, "magnetic_order": "ferromagnetic", "kind_of_order_is_decided_in_this_method": false}, "notes_on_the_results": {"notes": ["Within 1.5 eV of the Fermi level the density of states, per eV and atom and averaged over about 0.1 eV, is highest (2.18) at −0.95 eV. It stays above half of that from −1.98 to −0.38 eV, which reaches beyond those 1.5 eV. Within 1.5 eV of the Fermi level it is lowest (0.32) at +1.00 eV.", "The remaining notes are on the crystal's structure and ground state.", "The magnetic order is undecided, since the lowest states are too close to rank with confidence."]}, "run_times": {"this_property": ["Our DFT code, r²SCAN single point with density of states (10 atoms, 1,152 k-points, 7,260-point k-mesh for the density of states, spin-polarised): 3.3 min on 16 vCPUs (AMD EPYC)."]}}